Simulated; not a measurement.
{"formula": "Hf2Zr3Co2", "space_group": "C2/m", "property": "altermagnetism and spin splitting", "method": {"name": "r²SCAN", "program": "dft", "known_error": "Its classing of a given order agreed with a second analysis for all 137 antiferromagnets in our tests, so it is as sure as the calculated order and structure."}, "notes": ["The values leave out spin–orbit coupling.", "The remaining notes are on the crystal's structure and ground state.", "r²SCAN puts the magnetic metals Cr, Fe and Co too low in energy beside many of their compounds, so one that has been made can seem unstable, most of all where that element is among its competing phases.", "r²SCAN can give a metal moments that are too large, or that the real one lacks, and can choose the wrong order."], "caution": "The crystal's structure or ground state is in some doubt; see the notes after the results.", "values": {"is_altermagnet": false, "largest_spin_moment_within_a_sphere_μB": 0.91}, "structure": {"cell": {"a": 11.048, "b": 3.222, "c": 8.283, "beta": 114.09}, "sites": [["Hf", "4i", 0.3371, 0, 0.1801], ["Zr", "2a", 0, 0, 0], ["Zr", "4i", 0.1115, 0, 0.4378], ["Co", "4i", 0.3303, 0, 0.7679]], "relaxed_in": "r²SCAN", "starting_structure": "a calculated one from the Alexandria database"}, "ground_state": {"method": "r²SCAN", "program": "dft", "energy_above_hull_meV_per_atom": 89, "magnetic_order": "antiferromagnetic", "kind_of_order_is_decided_in_this_method": false}, "notes_on_the_results": {"notes": ["In the calculated order, spins are parallel out to 3.22 Å, and opposed in all of the Co–Co pairs at 4.13 Å and in none at 4.36 Å. The real crystal's pattern can be another.", "It isn't an altermagnet, since a translation takes one spin's atoms to the other's, which makes the two spins' bands the same at every k-point. None of the orders that were searched is one.", "The remaining notes are on the crystal's structure and ground state.", "The magnetic order is undecided, since the lowest states are too close to rank with confidence."]}}